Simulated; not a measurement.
{"property": "adsorption energy", "adsorbate": "O2", "adsorbate_name": "oxygen", "adsorbate_formula": "O2", "surface": "bare α-Al₂O₃(1-102)", "series": ["Adsorption of oxidants on bare α-Al₂O₃(1-102), changing the oxidant", "Adsorption of O2 on bare Al₂O₃, changing its form and face", "Adsorption of O2 on α-Al₂O₃(1-102), changing how the surface is ended"], "definition": "The energy of the slab with one adsorbate, less those of the relaxed clean slab and the free adsorbate, so that a negative one means binding. It has no zero-point, thermal or spin–orbit term.", "method": "Plane-wave PAW DFT, with a dipole correction and Gaussian smearing of 0.01 eV, extrapolated to none. r²SCAN+rVV10 relaxed the slabs at a cutoff of 570 eV with the Γ point. rev-vdW-DF2, RPBE-D3, HSE06-D3 and ωB97M-V are self-consistent single points on those structures, at 510 eV (570 for ωB97M-V). D3 is the dftd3 library's, with zero damping for RPBE and Becke–Johnson damping for HSE06. The free adsorbate is in a box, at Γ. The DFT code's cutoffs are the middle of a smooth edge, and its single points have its search for lower electronic states. Its runs with the adsorbate are spin-polarised, with a free moment.", "slab": "The slab was cut from the bulk crystal, with 3 layers of five planes, of which the lowest is held. Its back is bare and relaxed. Its cell has 90 O and 60 Al, and one adsorbate on one side, which is 0.82 per nm².", "search": "The learned potential PET-MAD with D3 proposed poses from 80 starts and 24 further moves. DFT took a few steps in 9 trials, starting with 0 or 2 unpaired electrons, and went on to relax 4. The search was for the whole molecule, and didn't look for its reactions, whose products may lie much lower. Starts were put in contact, so a barrier may lie between the gas and a structure here.", "known_errors": "Against 25 measured energies of small molecules on bare MgO, TiO₂ and ZnO, r²SCAN+rVV10 passed our check. It missed them by 0.12 eV on average (20% of their mean), always binding too strongly, and changes between like cases by 0.08 eV (23%). The other methods' errors in the energies were 9% in rev-vdW-DF2, 17% in RPBE-D3, 24% in HSE06-D3 and 19% in ωB97M-V. None of those adsorbates was a radical or a reactive fragment, so this case counts as unchecked. In 76 adsorptions of molecules on silicon and, less often, its oxide and nitride, mostly weak ones, the mean differences from our values corrected to CCSD(T) were 8% (0.05 eV) for r²SCAN+rVV10, 10% for rev-vdW-DF2, 12% for ωB97M-V, 15% for RPBE-D3 and 17% for HSE06-D3. In 70 random cases, two searches that were at least as thorough as this one differed by over 0.05 eV in five (by up to 1.2 eV, or about 50%), and in a sixth only one of them found a minimum with the molecule whole. So a lower structure is missed in a few per cent or more. In 25 cases, 1.3 to 2 times the area moved the energy by 0.02 eV on average (1%), and 0.19 at most. In 27 cases on nine crystalline faces, a slab half as thick again moved it by 0.01 eV on average (1%) and 0.08 at most, but on rutile TiO₂(110) the thickness moved it by up to 0.3 eV (12%).", "adsorption_energy_eV": {"r²SCAN+rVV10": -0.31, "rev-vdW-DF2": -0.22, "RPBE-D3": -0.15, "HSE06-D3": -0.21, "ωB97M-V": -0.28}, "agreement": "The 5 functionals agree on the sign. They span 0.16 eV, or 52% of r²SCAN+rVV10's value.", "in_r²SCAN+rVV10": {"geometry": {"about": "A bond here is a distance within 0.4 Å of the sum of two covalent radii, or 0.3 Å with H, and a partial one within about 0.7 Å.", "binding": "Its O is near enough to the surface's Al for a long or partial bond.", "bonds_to_the_surface": {"adsorbate O to surface Al (which had bonds to 5 O)": {"ang": [2.29], "bond_index_ICOBI": [0.2]}}, "height_of_its_lowest_O_over_the_outermost_O_ang": 1.76, "its_most_changed_bonds_free_and_adsorbed_ang": {"O–O": [[1.205, 1.205]]}, "largest_move_in_the_slab_but_for_H_ang": {"Al": 0.04}, "shortest_distance_to_its_periodic_images_ang": 9.75}, "parts_of_the_energy_eV": {"straining_the_slab": 0.02, "straining_the_adsorbate": 0.0, "joining_the_two_in_those_shapes": -0.33}, "rVV10's_term_within_the_whole_eV": -0.13, "bader_charges_e": {"net_on_the_adsorbate's_atoms": -0.03, "at_its_closest_bonds_before_and_after": {"adsorbate O": [0.0, -0.1], "surface Al (which had bonds to 5 O)": [2.58, 2.59]}}, "dipole_of_the_free_adsorbate_debye": 0.0, "shift_of_the_vacuum_level_on_adsorption_eV": -0.19, "moments_muB": {"free_adsorbate": 2.0, "clean_slab": 0.0, "slab_with_the_adsorbate": 2.0, "of_which_on_the_adsorbate_by_hirshfeld": 1.94}, "vibrations": {"about": "Harmonic and unscaled. The slab is fixed. Modes against the surface are rough, and those under 100 cm⁻¹ aren't listed.", "free_per_cm": [1627], "adsorbed_per_cm": [1605, 186, 107], "change_of_zero_point_energy_on_adsorption_eV": 0.03}, "structure": {"about": "In Å, from the slab's nearest atom, with z along the outward normal.", "cell_ang": [[10.798, 0.0, 0.0], [0.674, 11.272, 0.0], [0.0, 0.0, 26.0]], "adsorbate": ["O -1.73 0.20 2.57", "O -0.66 0.55 2.12"], "nearest_atoms_of_the_slab": ["Al 0.00 0.00 0.00", "O -0.23 -1.78 0.37", "O -0.23 1.80 -0.56", "O 1.74 0.08 0.36", "O -1.90 -0.21 -0.56", "O -2.46 2.33 0.36", "Al -3.54 -1.01 -0.05", "O -4.41 0.48 0.37", "Al -1.11 3.50 -0.05", "Al -2.02 1.49 -1.32"]}}, "orbital_levels_from_the_vacuum_eV": {"about": "A thin slab's edges differ from a thick crystal's, and may be those of either face. An empty level within 1.2 eV of the vacuum is left out.", "r²SCAN+rVV10": {"clean_slab_over_the_whole_zone": {"highest_filled": -6.55, "lowest_empty": -1.76}, "free_adsorbate": {"highest_filled": -7.38, "lowest_empty": -3.94}, "with_the_adsorbate_on_the_mesh": {"highest_filled": -6.38, "lowest_empty": -5.24, "shares_of_those_on_the_adsorbate": [0.0, 0.94]}}, "HSE06": {"clean_slab_over_the_whole_zone": {"highest_filled": -7.35, "lowest_empty": -1.57}, "free_adsorbate": {"highest_filled": -8.58, "lowest_empty": -3.29}, "with_the_adsorbate_on_the_mesh": {"highest_filled": -7.16, "lowest_empty": -4.54, "shares_of_those_on_the_adsorbate": [0.0, 0.94]}}}, "runs_below": "They are those on the slab with its adsorbate, and any that ran out of memory. The references' had like inputs, and are left out with their warnings. The first steps were stopped after six on purpose, which the DFT code can call a failure.", "run_times": ["search for poses with the learned potential PET-MAD-S 1.6.0 and D3 (152 atoms): 1,192 s on 16 vCPUs (AMD EPYC).", "r²SCAN+rVV10 first steps from several poses in the DFT code, 2 runs (152 atoms): 406 to 713 s each on 8 vCPUs (AMD EPYC, Intel Xeon).", "r²SCAN+rVV10 relaxation, 4 runs (152 atoms): 72 to 708 s each on 8 vCPUs (AMD EPYC, Intel Xeon).", "r²SCAN+rVV10 forces at displaced structures, for vibrations, in the DFT code (152 atoms): 1,164 s on 8 vCPUs (Intel Xeon).", "r²SCAN+rVV10 single point, 2 runs (152 atoms): 436 to 1,339 s each on 8 vCPUs (AMD EPYC, Intel Xeon).", "rev-vdW-DF2 and RPBE single points (152 atoms): 1,158 s on 8 vCPUs (Intel Xeon).", "HSE06 single point (152 atoms): 1,819 s on 8 vCPUs (Intel Xeon).", "run in the DFT code that needed more memory: 1,647 s on 8 vCPUs (Intel Xeon).", "ωB97M-V single point (152 atoms): 2,515 s on 16 vCPUs (AMD EPYC)."]}